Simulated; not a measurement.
{"formula": "BeAlSiO4(OH)", "space_group": "P2_1/c", "property": "effective masses", "method": {"name": "r²SCAN without spin–orbit coupling or phonons, as the bare bands' conductivity masses, averaged over each edge's carriers at 300 K", "program": "The DFT code and BoltzTraP2 26.3.1", "known_error": "We have no test on bands as narrow as its holes', whose masses depend strongly on the functional, and whose real carriers often hop as small polarons, while in our tests the electrons' masses of 12 semiconductors were 8% off HSE06's."}, "notes": ["A carrier's mass is the harmonic mean over directions.", "The distance to the next band is the least at one k-point, among the states within 0.1 eV of the edge.", "Coordinates of k are in the reciprocal axes of the conventional cell.", "The remaining notes are on the crystal's structure and ground state.", "The gap in r²SCAN is typically 20 to 30% too narrow, by our tests."], "values": {"electron_mass_mₑ": 0.48, "electron_masses_by_direction_mₑ": {"at 5° from [101]": 0.46, "along b": 0.49, "at 3° from [10−1]": 0.5}, "electron_density_of_states_mass_mₑ": 0.48, "effective_density_of_conduction_states_at_300_K_per_cm3": 8.3e+18, "conduction_bottom_at": "Γ", "distance_to_the_next_conduction_band_eV": 0.62, "hole_mass_mₑ": 3.3, "hole_masses_by_direction_mₑ": {"at 18° from a": 1.3, "at 18° from the normal to the ab plane": 14, "along b": 19}, "hole_density_of_states_mass_mₑ": 8.4, "effective_density_of_valence_states_at_300_K_per_cm3": 6.1e+20, "valence_top_at": "zone-boundary point k = (0, 0, 0.5)", "distance_to_the_next_valence_band_eV": 0.0}, "structure": {"cell": {"a": 4.632, "b": 14.328, "c": 4.778, "beta": 100.26}, "sites": [["Be", "4e", 0.043, 0.1989, 0.3262], ["Al", "4e", 0.4574, 0.555, 0.2486], ["H", "4e", 0.512, 0.2043, 0.4783], ["Si", "4e", 0.0362, 0.6004, 0.6771], ["O", "4e", 0.0261, 0.7002, 0.8434], ["O", "4e", 0.1517, 0.6229, 0.3789], ["O", "4e", 0.2631, 0.5324, 0.8815], ["O", "4e", 0.2891, 0.0532, 0.8991], ["O", "4e", 0.3789, 0.168, 0.3418]], "relaxed_in": "r²SCAN", "starting_structure": "a measured one from the Crystallography Open Database"}, "ground_state": {"method": "r²SCAN", "program": "dft", "energy_above_hull_meV_per_atom": 0, "magnetic_order": "none"}, "notes_on_the_results": {"notes": ["Two bands meet at the valence top."]}, "run_times": {"this_property": ["r²SCAN single point with band energies, 6 runs (36 atoms, 30 k-points): from 10 s (bands at 42 k-points) to 34 s (bands at 320 k-points) on 16 vCPUs (AMD EPYC), summing to 2.1 min.", "r²SCAN single point with band energies (36 atoms, 30 k-points, bands at 1 k-point): 13 s on 4 vCPUs (AMD EPYC).", "BoltzTraP2, band interpolation and Boltzmann transport (36 atoms, 7 bands, 609 irreducible k-points): 22 s on 4 vCPUs (Intel Xeon).", "Together these used 35 vCPU-minutes."]}}